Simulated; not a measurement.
{"property": "binding energies and charge levels of a defect pair", "host": "wurtzite GaN", "formula": "GaN", "space_group": "P6_3mc", "defect": "Li on a site of Ga next to Si on a site of Ga", "symbol": "Li_Ga–Si_Ga", "method": "The defects' values and the gaps are calculated by DFT, and not measured. The main ones are the hybrid HSE06's, with r²SCAN's beside them where those were obtained. The program is the DFT code, a plane-wave PAW code, at 420 eV, with one mean-value k-point in each supercell. In every functional the cell is held at r²SCAN's lattice, and the host's sites and the distances between them are r²SCAN's. At each charge r²SCAN relaxed many starts in the small cell (sites, bonds made or broken, spins and random moves), and the best of those in the main cell. HSE06 then relaxed the best few at the charges that might be stable, with further starts where a carrier might settle on one atom. Charged cells have Kumagai and Oba's correction (Phys. Rev. B 89, 195205), by our own code, with the static permittivity. Band edges are the perfect crystal's in the same functional, a hybrid's from a coarse mesh plus r²SCAN's change to a fine one, and they aren't shifted to the measured gap. As a check of the size, r²SCAN's lowest structures were relaxed again in the large cell. There is no spin–orbit coupling, dispersion term or vibrational energy. Each run's spin is collinear and fixed. Open shells with no net spin were tried only on dangling bonds in a covalent crystal, or where some moments had turned over by themselves. Holes on separate anions were mostly tried only with parallel spins, so their net spin is undecided.", "known_error": "Against 60 measured levels of pairs, most of them in Si and none a deep one in an oxide, this method's HSE06 missed by 0.09 eV on average and by at most 0.42, so close levels or spins may be in the wrong order, and 14 of the 60 came out metastable or at or beyond a band's edge. Against 18 measured binding energies HSE06 missed by 0.21 eV on average and by at most 0.74, nearly always binding too strongly. Other functionals' values weren't checked against measurements. Levels in wide-gap oxides and nitrides are probably less sure, since they move with the share of exact exchange. The large cell moved about 95% of r²SCAN's levels and bindings by 0.09 eV or less, though it tends to move a layered host's further. Searching 61 defects again, with three times the random moves, found a lower state in HSE06 for 5 of them, by 0.2 to 0.5 eV, and at 7 of 183 stable charges.", "definitions": "The two parts are nearest neighbours of their kinds of site, and an interstitial lies beside its partner or on an atom beside it. A binding energy is the separate parts' energy less the pair's, so it's positive where they attract. At a fixed charge the parts share it in the cheapest way that their counted states allow, which may leave a hole (h⁺) or an electron (e⁻) to the crystal. At a given Fermi level each has its own stable charge, and electrons come and go at that level. A neutral defect is the lowest of its neutral state and its charged ones with their carriers given to the crystal, at the band's edge or self-trapped. Each charge has the lowest sites, shape and spin that were found for it, so a level may join states on unlike sites. Levels are thermodynamic. Stable charges, structures and unlabelled values are HSE06's. A level at or just beyond an edge is of a localised state, and may lie inside the real gap, above all where HSE06's is too narrow. Another functional's values are for the same charges, from its own valence band, and may lie outside its own gap. They're left out where no such state was obtained in it, or its lowest isn't counted. A state isn't counted if a carrier has over 30% of its weight spread on the far half of the atoms, so shallow, hydrogen-like levels are missing, and such a donor or acceptor shows as charged across the gap. Nor is one in which the host breaks down at an extreme charge, by joining its anions with more holes than the parts bring or by further atoms leaving their sites, though most that have a milder charge's shape do count, as do most pairs with v_O at +2. Such states weren't searched in full. A state's energy is its cell's less the perfect cell's, with its electrons exchanged at the valence band's top and no reservoir for its atoms. Its nearest atoms are in Å from its middle. An atom's moment is the spin in its share of the cell, which can be a neighbour's dangling bond's. A small v is a vacancy.", "notes_with_values_in_HSE06_unless_they_name_another_method": ["Some of these results are doubtful; see the notes after them."], "band_gap_eV": {"HSE06": 3.2, "r2SCAN": 2.35}, "binding_energies": {"at_fixed_charge": [{"reaction": "Li_Ga(0) + Si_Ga(+1) → Li_Ga–Si_Ga(+1)", "binding_eV": {"HSE06": 0.35, "r2SCAN": 0.39, "r2SCAN_in_the_large_cell": 0.41}}, {"reaction": "Li_Ga(-1) + Si_Ga(+1) → Li_Ga–Si_Ga(0)", "binding_eV": {"HSE06": 0.73, "r2SCAN": 0.71, "r2SCAN_in_the_large_cell": 0.69}}, {"reaction": "Li_Ga(-2) + Si_Ga(+1) → Li_Ga–Si_Ga(-1)", "binding_eV": {"HSE06": 1.1, "r2SCAN": 1.08, "r2SCAN_in_the_large_cell": 1.06}}], "by_fermi_level_in_HSE06": [{"fermi_level": "the valence band's top", "reaction": "Li_Ga(+1) + Si_Ga(+1) + e⁻ → Li_Ga–Si_Ga(+1)", "doubt": "Undecided, since in HSE06 it would move by -0.6 eV with the rearranged states that aren't counted.", "binding_eV": {"HSE06": 0.31}}, {"fermi_level": "mid-gap", "reaction": "Li_Ga(-2) + Si_Ga(+1) → Li_Ga–Si_Ga(-1)", "binding_eV": {"HSE06": 1.1}}, {"fermi_level": "the conduction band's bottom", "reaction": "Li_Ga(-2) + Si_Ga(+1) → Li_Ga–Si_Ga(-1)", "binding_eV": {"HSE06": 1.1}}], "between_neutral_defects_in_HSE06": {"binding_eV": {"HSE06": 3.33}, "with_their_carriers_in_the_crystal": ["Si_Ga(+1)"]}, "further_apart_in_r2SCAN": {"charge": -1, "about": "Some pairings beyond nearest neighbours, on the nearest pair's kinds of site, each relaxed once at its spin, with no search. A negative energy means that it's bound more strongly.", "pairings": [{"sites_apart_Å": 4.5, "energy_above_the_nearest_pair_eV": {"r2SCAN": 0.38}}, {"sites_apart_Å": 4.5, "energy_above_the_nearest_pair_eV": {"r2SCAN": 0.4}}, {"sites_apart_Å": 4.5, "energy_above_the_nearest_pair_eV": {"r2SCAN": 0.41}}, {"sites_apart_Å": 4.5, "energy_above_the_nearest_pair_eV": {"r2SCAN": 0.42}}]}}, "stable_charges_in_HSE06": [1, 0, -1], "charge_transition_levels": [{"transition": "(+1/0)", "above_valence_band_eV": {"HSE06": 0.22, "r2SCAN": -0.06, "r2SCAN_in_the_large_cell": -0.05}, "below_conduction_band_in_HSE06_eV": 2.98}, {"transition": "(0/-1)", "above_valence_band_eV": {"HSE06": 0.8, "r2SCAN": 0.35, "r2SCAN_in_the_large_cell": 0.34}, "below_conduction_band_in_HSE06_eV": 2.4}], "parts_alone": {"Li_Ga": {"stable_charges_in_HSE06": [1, 0, -1, -2], "charge_transition_levels": [{"transition": "(+1/0)", "above_valence_band_eV": {"HSE06": 0.05, "r2SCAN": -0.15, "r2SCAN_in_the_large_cell": -0.08}, "below_conduction_band_in_HSE06_eV": 3.15}, {"transition": "(0/-1)", "above_valence_band_eV": {"HSE06": 0.59, "r2SCAN": 0.26, "r2SCAN_in_the_large_cell": 0.24}, "below_conduction_band_in_HSE06_eV": 2.61}, {"transition": "(-1/-2)", "above_valence_band_eV": {"HSE06": 1.17, "r2SCAN": 0.72, "r2SCAN_in_the_large_cell": 0.72}, "below_conduction_band_in_HSE06_eV": 2.03}]}, "Si_Ga": {"stable_charges_in_HSE06": [1], "charge_transition_levels": []}}, "states": [{"method": "HSE06", "charge": 1, "stable_for_fermi_levels_eV": [0.0, 0.22], "net_spin_μB": 2, "structure": "One Li lies on a 4-fold site of Ga, with 4 N at 1.93 to 2.31 Å. One Si lies on a 4-fold site of Ga, with 4 N at 1.72 to 1.80 Å. Those two atoms are 3.14 Å apart. Its largest moments, in μB, are 0.76 on N and 0.75 on N.", "energy_eV": {"HSE06": 6726.612}, "of_which_Kumagai_Oba_correction_eV": 0.034, "nearest_atoms": ["Li 0.83 -1.34 -0.06", "Si -0.83 1.34 0.06", "N 0.60 0.56 -0.52", "N -0.87 3.03 -0.51", "N -2.30 0.49 -0.51", "N -0.85 1.33 1.87", "N 2.37 -2.39 -0.56", "N -1.01 -2.47 -0.63", "N 0.75 -1.45 2.25"], "next_state_found": {"method": "HSE06", "higher_by_eV": {"HSE06": 0.03}, "net_spin_μB": 2, "structure": "One Li lies on a 4-fold site of Ga, with 4 N at 1.92 to 2.35 Å. One Si lies on a 4-fold site of Ga, with 4 N at 1.73 to 1.80 Å. Those two atoms are 2.98 Å apart. Its largest moments, in μB, are 0.78 on N and 0.77 on N."}}, {"method": "HSE06", "charge": 0, "stable_for_fermi_levels_eV": [0.22, 0.8], "net_spin_μB": 1, "structure": "One Li lies on a 4-fold site of Ga, with 4 N at 1.95 to 2.47 Å. One Si lies on a 4-fold site of Ga, with 4 N at 1.73 to 1.79 Å. Those two atoms are 2.95 Å apart. Its largest moments, in μB, are 0.79 on N.", "energy_eV": {"HSE06": 6726.83}, "of_which_Kumagai_Oba_correction_eV": 0, "nearest_atoms": ["Li 0.80 0.46 1.15", "Si -0.80 -0.46 -1.15", "N -0.88 -0.51 0.57", "N 0.67 0.39 -1.75", "N -2.24 0.40 -1.78", "N -0.78 -2.14 -1.78", "N 2.46 -0.49 0.79", "N 0.81 2.38 0.79", "N 0.82 0.48 3.62"], "next_state_found": {"method": "HSE06", "higher_by_eV": {"HSE06": 0.5}, "net_spin_μB": 1, "structure": "One Li lies on a 4-fold site of Ga, with 4 N at 1.96 to 2.44 Å. One Si lies on a 4-fold site of Ga, with 4 N at 1.76 to 1.79 Å. Those two atoms are 3.43 Å apart. Its largest moments, in μB, are 0.69 on N."}}, {"method": "HSE06", "charge": -1, "stable_for_fermi_levels_eV": [0.8, 3.2], "net_spin_μB": 0, "structure": "One Li lies on a 4-fold site of Ga, with 4 N at 2.01 to 2.14 Å. One Si lies on a 4-fold site of Ga, with 4 N at 1.72 to 1.80 Å. Those two atoms are 3.16 Å apart.", "energy_eV": {"HSE06": 6727.628}, "of_which_Kumagai_Oba_correction_eV": 0.287, "nearest_atoms": ["Li 0.81 0.47 1.28", "Si -0.81 -0.47 -1.28", "N -0.90 -0.52 0.44", "N 0.65 0.37 -1.89", "N -2.26 0.39 -1.91", "N -0.79 -2.15 -1.91", "N 2.46 -0.50 0.64", "N 0.80 2.38 0.64", "N 0.80 0.46 3.32"]}], "search": {"charges_tried": [-3, -2, -1, 0, 1, 2, 3, 4, 5], "r2SCAN_relaxations_in_the_small_cell": 454, "r2SCAN_relaxations_in_the_main_cell": 28, "HSE06_relaxations": 14}, "host_crystal": {"lattice": "relaxed in r²SCAN", "primitive_cell_Å": ["3.1830 0.0000 0.0000", "-1.5915 2.7566 0.0000", "0.0000 0.0000 5.1833"], "atoms_Å": ["Ga 0.0000 1.8377 0.0001", "Ga 1.5915 0.9189 2.5917", "N 0.0000 1.8377 1.9530", "N 1.5915 0.9189 4.5447"], "static_permittivity_in_r2SCAN_xx_yy_zz": [9.6, 9.6, 10.6], "supercells": {"small": {"atoms": 72, "nearest_image_Å": 9.9}, "main": {"atoms": 156, "nearest_image_Å": 12.6, "matrix": [[3, -1, 1], [-2, -3, 2], [1, -2, -2]], "k_point": [0.23, 0.27, 0.25]}, "large": {"atoms": 312, "nearest_image_Å": 16.4}}}, "notes_on_the_results": {"notes_with_values_in_HSE06_unless_they_name_another_method": ["Li_Ga–Si_Ga(+3) has a state in which atoms of the host have joined or left their sites to take the further holes, which isn't counted. It would lie under the less positive charges for a Fermi level below 0.05 eV.", "Li_Ga(+1) has another spin within 0.1 eV, so its spin is undecided.", "Li_Ga(+3) has a state in which atoms of the host have joined or left their sites to take the further holes, which isn't counted. It would lie under the less positive charges for a Fermi level below 0.22 eV.", "Li_Ga(+4) has a state in which atoms of the host have joined or left their sites to take the further holes, which isn't counted. It would lie under the less positive charges for a Fermi level below 0.18 eV."]}, "run_times": ["search of many r²SCAN relaxations, four at a time, in the small cell, 13 runs (72 atoms): 514 to 2,038 s each on 16 vCPUs (AMD EPYC, Intel Xeon).", "r²SCAN relaxation, in the main cell, 33 runs: 49 to 480 s each on 8 vCPUs (AMD EPYC, Intel Xeon).", "HSE06 band edges, in the primitive cell (4 atoms): 11 s on 32 vCPUs (AMD EPYC).", "r²SCAN band edges, in the primitive cell, 2 runs (4 atoms): 6 to 9 s each on 32 vCPUs (AMD EPYC).", "HSE06 relaxation, in the main cell, 15 runs: 6 to 19 s each on one H100.", "r²SCAN relaxation, in the large cell: 58 s on 32 vCPUs (AMD EPYC).", "r²SCAN relaxation, in the large cell, 3 runs: 6 to 10 s each on one H100."]}